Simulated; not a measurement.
{"material": "amorphous Zr₃₆La₂₆Si₂₆Hf₁₂ oxide", "nominal_atomic_percent": {"Hf": 4.18, "La": 9.06, "O": 65.16, "Si": 9.06, "Zr": 12.54}, "how_its_cells_were_made": "The learned potential PET-MAD-S 1.6 cooled 6 melts of about 100 atoms (starting temperature 4100 to 4500 K) at 91 to 98 K/ps, with its pressure corrected to DFT's, to 45% of their starting temperature, and then to 300 K in a few ps. VASP, in r²SCAN+rVV10 without spin, then relaxed each glass's atoms and volume at 0 K. Springs kept the hot anions from pairing. So fast a quench leaves more disorder than a real glass has, and the composition may really crystallise or unmix.", "cell": "Number 5 of 6. One cell's values scatter about the glass's.", "atoms_in_the_cell": {"Hf": 4, "La": 10, "O": 65, "Si": 9, "Zr": 12}, "structure": {"method": "A learned potential's quench, last relaxed in r²SCAN+rVV10 by our DFT code.", "cubic_cell_side_angstrom": 11.068, "positions_angstrom": {"Hf": [[4.54, 0.6, 6.33], [10.65, 4.85, 7.77], [0.54, 7.94, 9.33], [1.34, 9.84, 5.44]], "La": [[9.59, 0.43, 1.68], [0.83, 2.44, 10.73], [2.91, 5.13, 9.53], [6.55, 6.59, 4.28], [9.78, 7.95, 2.48], [2.33, 1.9, 3.47], [6.76, 5.87, 8.22], [7.59, 10.39, 5.08], [1.31, 5.28, 4.47], [5.89, 7.05, 0.77]], "O": [[4.36, 2.14, 4.8], [9.49, 0.28, 4.17], [9.49, 2.48, 2.71], [6.77, 3.4, 2.45], [9.17, 3.91, 0.46], [3.23, 3.09, 10.56], [8.27, 9.41, 1.42], [6.2, 10.9, 7.23], [5.19, 10.85, 4.5], [6.99, 0.36, 2.38], [1.88, 6.44, 2.07], [4.43, 6.8, 2.85], [7.43, 8.54, 8.99], [7.76, 6.21, 2.32], [8.8, 9.37, 6.85], [4.11, 9.64, 8.99], [10.57, 5.59, 2.34], [7.37, 1.96, 5.0], [1.1, 4.69, 0.25], [2.39, 10.47, 3.8], [5.38, 2.32, 7.12], [1.24, 9.63, 10.27], [4.38, 1.55, 1.97], [2.73, 0.46, 10.59], [2.93, 1.34, 7.75], [6.05, 8.93, 2.74], [8.67, 4.14, 4.56], [3.72, 5.83, 5.49], [3.1, 4.38, 3.0], [10.72, 5.94, 6.05], [8.37, 8.19, 4.37], [0.76, 0.84, 5.52], [5.1, 8.16, 5.3], [9.94, 1.18, 10.51], [7.28, 3.16, 9.74], [9.08, 1.25, 7.72], [5.53, 1.06, 9.55], [0.05, 9.65, 1.82], [0.02, 7.13, 0.2], [2.33, 3.54, 6.02], [6.08, 4.34, 5.13], [3.04, 10.31, 6.52], [5.16, 7.27, 9.56], [3.65, 7.52, 7.44], [7.81, 6.54, 6.33], [2.61, 8.12, 4.94], [0.94, 3.57, 8.62], [3.45, 9.27, 1.69], [7.7, 3.63, 7.08], [5.95, 9.88, 0.3], [2.59, 7.56, 9.79], [10.99, 8.52, 4.81], [10.58, 3.24, 6.45], [0.93, 6.13, 8.51], [9.77, 7.51, 8.25], [4.67, 4.8, 7.94], [0.53, 3.19, 3.93], [1.07, 9.15, 7.62], [4.04, 5.59, 0.65], [0.41, 0.77, 8.56], [7.26, 5.6, 10.58], [9.15, 4.85, 9.04], [7.89, 0.18, 9.43], [1.11, 1.05, 1.59], [9.89, 9.84, 9.21]], "Si": [[3.88, 8.03, 8.97], [6.77, 9.95, 1.7], [8.88, 8.88, 8.39], [8.24, 4.33, 10.3], [7.46, 3.54, 5.49], [3.41, 5.72, 2.13], [9.67, 0.47, 9.06], [0.59, 5.91, 1.12], [3.76, 7.4, 5.85]], "Zr": [[6.2, 10.19, 9.34], [7.11, 1.88, 8.21], [4.32, 3.9, 6.21], [8.61, 4.28, 2.36], [4.05, 9.22, 3.58], [5.86, 1.88, 3.3], [10.0, 2.19, 4.66], [1.16, 2.18, 7.09], [9.54, 7.59, 5.97], [2.17, 10.63, 8.6], [4.28, 1.59, 10.99], [1.79, 10.21, 1.06]]}}, "density": {"method": "The volume that VASP's r²SCAN+rVV10 gave after the learned potential's quench.", "known_error": "It was 4% from the measured density (root mean square) in 45 oxide glasses and dense films.", "g_per_cm3": 5.5}, "thermal_conductivity": {"method": "Calculated by the harmonic theory of Allen and Feldman, in r²SCAN+rVV10 without spin, by our plane-wave PAW DFT code. That relaxed the cell's atoms again at its volume, to 0.003 eV/Å, and found its force constants by perturbation theory, at 500 eV and Γ. They were interpolated to 4×4×4 wavevectors, with the long-ranged forces of the Born charges. A mode's diffusivity sums its couplings to the others by the heat flux, and we gave that sum's delta function a Gaussian's standard deviation of 1.1 meV, which is four spacings of the lower half of the modes. The modes have Bose–Einstein statistics, and the structure is frozen at every temperature. Anharmonicity, the long free paths of sound waves, any electrons' heat and a film's interfaces are left out.", "known_error": "It usually reads low, and it failed its check on films. For about 55 bulk oxide glasses at room temperature, it gave a median 0.8 of the measured value, and 0.65 to 1.1 for eight in ten. About a quarter of those were measured as diffusivities, which we multiplied by our own heat capacities. For 19 oxide and nitride films the median was 0.8 too, but that range was 0.5 to 1.6, and it predicted the changes between one laboratory's films no better than assuming none. In–Zn and In–Ga–Zn oxides read 0.45 to 0.75, and no oxide of Hf or Zr could be checked. Other temperatures are nearly unchecked, and the cold values can be much lower still, as Si₃N₄'s was at 100 K.", "at_300_k_w_per_m_k": 0.718, "along_x_y_and_z_at_300_k_w_per_m_k": [0.75, 0.698, 0.706], "by_temperature_w_per_m_k": {"100 K": 0.377, "150 K": 0.511, "200 K": 0.605, "250 K": 0.671, "300 K": 0.718, "400 K": 0.777, "500 K": 0.811, "600 K": 0.831}}, "dielectric_response": {"method": "Perturbation theory in r²SCAN+rVV10 by our DFT code, on a shifted 2×2×2 mesh, with the ions' part from the harmonic modes at Γ. One soft mode can dominate that part in a cell.", "known_error": "These weren't themselves checked against measurements. In 356 oxide cells both constants were a median 2% above those of a method in VASP, whose static constant erred by about 25% against measured oxides. That one was 1.6 to 1.8 times too high for five of nine films with much La or Zr, and only 0.4 to 0.6 of the four highest measured constants, those of Nb₂O₅, SrTa₂O₆, LaLuO₃ and a bismuth borate.", "electronic_dielectric_constant": 3.89, "static_dielectric_constant": 17.8, "mean_born_charges_e": {"Hf": 4.96, "La": 4.2, "O": -2.33, "Si": 3.42, "Zr": 4.92}}, "run_times": ["r²SCAN+rVV10 relaxation, perturbation theory with a field and Allen–Feldman sums in our DFT code (100 atoms): 594 s on 16 vCPUs (AMD EPYC)."]}